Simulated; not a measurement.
{"material": "amorphous SiO₂/largely crystalline HfO₂ with an oxide layer of Bi, at 3.6×10¹⁴ cations/cm²", "family": "thinner and thicker dipole layers between amorphous silica and largely crystalline hafnia", "design": {"dopant": "Bi", "codopant": null, "share": 50, "cations": 4}, "added_cations_1e14_per_cm2": {"Bi": 3.63}, "method": "Learned potentials made this structure. NEP89 quenched the two films, and PET-MAD relaxed them, and then, with every mass set to 25 u, melted the middle of the stack at 5000 K, held it at 3200 K for 4.5 ps, cooled it to 1400 K in 9 ps and then to 100 K, and relaxed it. r²SCAN at 500 eV (PAW, Γ point, dipole correction) then relaxed it for up to 12 steps, towards 0.12 eV/Å. Atoms tagged 0 stayed where the potentials put them, and those tagged 2 moved as one body. The undoped stacks' and crystalline oxides' values were calculated beforehand in the DFT code, with the same PAW files. A threshold shift is the vacuum step of a blank, which is the same stack with a layer of HfO₂, less this stack's. The blank's layer has as many cations as this one. What HSE06 adds to the blank is taken from a blank with eight. No cell was tested for whether bonds still join the silica to the hafnia.", "check_against_measurements": "At this dose the method failed its check. With La, Al and Y, mean shifts from the blank were 0.165 V off, where predicting no shift gives 0.166, though the three came out in the measured order. From the stack with no layer, which wasn't the check's zero, they were 0.05 V off. The measured values were interpolated or scaled from other doses, and the other elements and quantities are unchecked at this one. No measured shift was compared for Bi.", "limits": "There is no silicon channel, gate metal or fixed charge, and the layer was put at the interface by hand. The potentials have no explicit long-range electrostatics. PET-MAD's energies favour large dipoles more than r²SCAN's do, so it probably exaggerates differences between layers. The slab's free faces can set its gap. The melt's height is fixed by an assumed volume for each oxide, which the added thickness mostly repeats.", "note": "This is one small glass. Its step scatters from glass to glass by 0.6 to 1.2 V, depending on the layer, so only the mean of many is a prediction. A state's shares are as the DFT code divides it among the atoms, and another division would give other shares.", "zero_of_the_shifts": "The blank only adds HfO₂ to HfO₂, which should shift nothing, yet its vacuum step lies 0.21 ± 0.05 V from that of the stack with no layer, for an unknown cause. So the zero of these shifts is unsure by about that much, and those from the blank were mostly more negative than the measured ones.", "threshold_shift_of_all_cells_V": {"mean": -0.483, "standard_error": 0.069, "cells": 128, "mean_from_the_stack_with_no_layer": -0.269}, "r2SCAN": {"vacuum_step_hafnia_less_silica_eV": -0.405, "slab_gap_eV": 3.229, "highest_filled_state_shares": {"O": 0.95, "Si": 0.0, "Hf": 0.04, "Bi": 0.0}, "lowest_empty_state_shares": {"O": 0.42, "Si": 0.02, "Hf": 0.03, "Bi": 0.53}, "threshold_shift_V": -1.387, "largest_force_left_eV_per_angstrom": 0.089, "dopants": {"Bi": {"effective_coordination_number": 3.27, "oxygen_bond_angstrom": 2.156, "share_of_its_oxygens_on_Si": 0.64, "share_of_its_oxygens_on_Hf": 0.45}}, "Si_O_Si_bridges": 43, "oxygens_on_one_Si": 10, "O_O_bonds": 0}, "structure_from_the_learned_potentials": {"cell_angstrom": [10.5, 10.5, 28.0], "elements": "O Si O O O O O O O O O O O Si Si Si O O Si Si O O O O Si Si O Si Si O Si O Si O O O O Si O Si Si O O O Si O O O O O Si O O O O O O O Si O Si O Si O O Si Si Si Si O O O O Hf O O O Hf O O O Hf O O Hf O O Hf Hf O O Hf O O O O Hf O O O O Hf Hf O Hf O Hf Hf O Hf O O O Hf O O Hf O O Hf O O O Hf Hf O Hf O O O O Hf Hf O O Hf O O O O O Hf O O O O O Bi Bi O Bi O O Bi", "tags": "1001100011101111001100100000111001101100011111010110100111100001110011001211212221112211222111111221212222212112122211212211211122122112211122211111111111", "positions_angstrom": [[4.642, 9.729, 12.404], [8.002, 7.991, 5.996], [7.133, 3.147, 7.367], [7.88, 6.568, 9.454], [0.626, 4.346, 9.6], [8.863, 3.274, 5.459], [6.727, 7.056, 5.609], [1.797, 2.548, 8.446], [10.02, 7.69, 12.164], [1.452, 6.595, 10.654], [9.981, 10.253, 11.894], [3.029, 1.208, 6.532], [7.545, 9.094, 12.04], [6.167, 9.99, 11.725], [0.557, 3.146, 13.894], [2.354, 9.593, 15.439], [7.755, 9.486, 5.334], [6.931, 1.698, 5.11], [4.565, 4.616, 11.298], [3.096, 9.511, 11.764], [6.109, 5.636, 7.742], [7.339, 0.576, 7.47], [0.37, 1.822, 12.976], [2.779, 5.827, 8.348], [5.842, 5.8, 6.155], [6.678, 1.872, 8.237], [9.803, 2.257, 7.915], [6.895, 0.259, 5.912], [4.717, 9.02, 9.388], [1.428, 6.154, 13.315], [1.112, 7.191, 12.15], [10.271, 7.116, 8.127], [10.006, 3.238, 6.596], [2.173, 0.387, 11.618], [5.115, 3.064, 11.404], [5.298, 10.439, 5.914], [5.698, 5.365, 10.393], [6.624, 2.424, 11.332], [10.113, 4.796, 7.042], [2.876, 5.554, 6.748], [8.895, 7.682, 8.785], [7.048, 2.127, 9.79], [7.673, 3.346, 12.109], [5.863, 9.91, 10.138], [9.139, 8.918, 11.535], [3.948, 4.728, 18.873], [8.03, 8.326, 7.581], [3.121, 4.558, 10.575], [1.516, 6.285, 6.163], [3.406, 8.888, 10.314], [0.599, 0.899, 11.679], [4.183, 9.732, 8.079], [6.542, 1.004, 12.15], [0.881, 2.665, 5.947], [4.234, 6.1, 6.024], [9.186, 8.776, 9.925], [2.542, 0.419, 14.526], [2.109, 8.467, 12.481], [1.961, 5.342, 9.74], [3.01, 3.944, 6.554], [10.464, 6.344, 6.703], [6.355, 4.455, 5.34], [4.367, 0.51, 7.117], [9.953, 4.253, 13.563], [0.198, 1.773, 10.383], [6.291, 6.278, 9.197], [2.219, 2.569, 6.866], [7.271, 3.165, 5.754], [0.38, 2.768, 9.139], [5.394, 7.609, 9.14], [9.401, 7.14, 5.697], [5.075, 1.674, 8.02], [9.165, 7.249, 17.232], [9.223, 10.088, 22.462], [3.987, 9.94, 18.992], [2.508, 9.98, 17.052], [5.723, 8.625, 21.069], [9.238, 5.818, 18.743], [2.223, 0.848, 20.882], [2.224, 3.373, 21.07], [7.474, 0.882, 22.838], [7.425, 8.506, 17.652], [2.142, 4.578, 17.038], [5.779, 7.224, 17.237], [7.472, 7.506, 21.358], [3.972, 6.132, 22.83], [9.23, 1.847, 17.262], [4.02, 3.259, 17.439], [2.224, 10.09, 22.463], [3.974, 8.94, 22.89], [9.221, 0.842, 20.879], [5.709, 0.595, 18.764], [7.523, 1.994, 19.191], [7.492, 9.93, 19.101], [2.117, 3.577, 13.672], [7.477, 7.234, 19.231], [7.428, 3.284, 17.535], [3.974, 0.882, 22.833], [2.224, 8.623, 21.071], [5.803, 9.712, 17.199], [5.724, 6.099, 20.877], [2.204, 5.903, 18.712], [3.973, 2.257, 21.363], [9.223, 3.368, 21.074], [5.724, 4.841, 22.459], [7.47, 3.692, 22.889], [3.972, 7.508, 21.36], [0.54, 3.296, 17.526], [7.472, 8.94, 22.885], [4.073, 8.503, 17.465], [3.993, 1.979, 19.214], [0.475, 3.689, 22.889], [7.474, 4.717, 19.016], [5.724, 10.091, 22.462], [9.225, 8.619, 21.071], [0.471, 6.13, 22.838], [9.217, 0.54, 18.815], [3.998, 7.227, 19.169], [9.227, 6.092, 20.878], [2.285, 0.655, 18.756], [2.218, 6.096, 20.88], [3.974, 3.691, 22.888], [2.148, 7.376, 17.34], [0.35, 8.443, 17.378], [0.473, 7.503, 21.364], [3.571, 8.52, 15.382], [5.714, 5.835, 18.727], [8.998, 9.784, 17.013], [0.474, 8.939, 22.89], [7.473, 6.133, 22.83], [5.806, 4.48, 17.153], [2.223, 4.84, 22.462], [7.472, 2.255, 21.364], [0.5, 4.711, 18.997], [2.259, 2.081, 17.355], [0.474, 2.254, 21.363], [5.723, 3.374, 21.068], [0.481, 9.951, 18.742], [7.77, 2.741, 15.24], [0.443, 1.983, 19.199], [5.726, 0.848, 20.881], [9.224, 4.84, 22.462], [0.471, 0.88, 22.834], [9.224, 4.388, 17.202], [0.296, 2.575, 15.4], [0.813, 9.054, 15.449], [4.1, 3.289, 15.371], [9.182, 1.044, 15.333], [7.927, 4.368, 13.92], [4.448, 5.211, 12.792], [3.73, 1.994, 13.84], [0.403, 7.226, 19.195], [5.728, 1.977, 17.315], [3.082, 5.496, 14.445]]}, "structure_after_r2SCAN": {"cell_angstrom": [10.5, 10.5, 28.0], "elements": "O Si O O O O O O O O O O O Si Si Si O O Si Si O O O O Si Si O Si Si O Si O Si O O O O Si O Si Si O O O Si O O O O O Si O O O O O O O Si O Si O Si O O Si Si Si Si O O O O Hf O O O Hf O O O Hf O O Hf O O Hf Hf O O Hf O O O O Hf O O O O Hf Hf O Hf O Hf Hf O Hf O O O Hf O O Hf O O Hf O O O Hf Hf O Hf O O O O Hf Hf O O Hf O O O O O Hf O O O O O Bi Bi O Bi O O Bi", "tags": "1001100011101111001100100000111001101100011111010110100111100001110011001211212221112211222111111221212222212112122211212211211122122112211122211111111111", "positions_angstrom": [[4.669, 9.692, 12.373], [8.002, 7.991, 5.996], [7.133, 3.147, 7.367], [7.896, 6.562, 9.451], [0.634, 4.333, 9.613], [8.863, 3.274, 5.459], [6.727, 7.056, 5.609], [1.797, 2.548, 8.446], [10.034, 7.673, 12.17], [1.464, 6.564, 10.682], [9.999, 10.235, 11.879], [3.029, 1.208, 6.532], [7.562, 9.078, 12.022], [6.183, 9.972, 11.704], [0.657, 3.136, 13.799], [2.533, 9.519, 15.299], [7.755, 9.486, 5.334], [6.931, 1.698, 5.11], [4.592, 4.614, 11.272], [3.12, 9.472, 11.744], [6.109, 5.636, 7.742], [7.339, 0.576, 7.47], [0.473, 1.777, 12.929], [2.779, 5.827, 8.348], [5.842, 5.8, 6.155], [6.678, 1.872, 8.237], [9.803, 2.257, 7.915], [6.895, 0.259, 5.912], [4.739, 9.012, 9.378], [1.447, 6.158, 13.371], [1.128, 7.164, 12.18], [10.271, 7.116, 8.127], [10.006, 3.238, 6.596], [2.194, 0.333, 11.52], [5.137, 3.056, 11.346], [5.298, 10.439, 5.914], [5.723, 5.371, 10.377], [6.641, 2.414, 11.313], [10.113, 4.796, 7.042], [2.876, 5.554, 6.748], [8.895, 7.682, 8.785], [7.077, 2.11, 9.777], [7.685, 3.334, 12.088], [5.882, 9.914, 10.114], [9.16, 8.899, 11.532], [4.113, 4.638, 18.723], [8.03, 8.326, 7.581], [3.15, 4.536, 10.544], [1.516, 6.285, 6.163], [3.442, 8.83, 10.306], [0.636, 0.854, 11.63], [4.183, 9.732, 8.079], [6.538, 0.993, 12.124], [0.881, 2.665, 5.947], [4.234, 6.1, 6.024], [9.199, 8.77, 9.92], [2.71, 0.334, 14.374], [2.128, 8.444, 12.468], [1.975, 5.328, 9.75], [3.01, 3.944, 6.554], [10.464, 6.344, 6.703], [6.355, 4.455, 5.34], [4.367, 0.51, 7.117], [10.026, 4.2, 13.435], [0.201, 1.736, 10.352], [6.309, 6.28, 9.19], [2.219, 2.569, 6.866], [7.271, 3.165, 5.754], [0.379, 2.762, 9.14], [5.428, 7.616, 9.1], [9.401, 7.14, 5.697], [5.075, 1.674, 8.02], [9.336, 7.174, 17.094], [9.402, 9.986, 22.319], [4.165, 9.844, 18.856], [2.73, 9.926, 16.894], [5.902, 8.522, 20.926], [9.407, 5.734, 18.606], [2.402, 0.745, 20.739], [2.403, 3.271, 20.928], [7.653, 0.779, 22.695], [7.598, 8.419, 17.512], [2.292, 4.53, 16.87], [5.958, 7.136, 17.088], [7.651, 7.404, 21.216], [4.15, 6.03, 22.687], [9.413, 1.772, 17.139], [4.208, 3.167, 17.312], [2.403, 9.988, 22.32], [4.153, 8.838, 22.747], [9.4, 0.74, 20.736], [5.886, 0.498, 18.625], [7.7, 1.888, 19.046], [7.675, 9.824, 18.964], [2.207, 3.58, 13.579], [7.648, 7.135, 19.08], [7.606, 3.193, 17.417], [4.152, 0.78, 22.691], [2.402, 8.52, 20.928], [5.981, 9.632, 17.056], [5.903, 5.996, 20.734], [2.376, 5.826, 18.57], [4.152, 2.155, 21.22], [9.402, 3.266, 20.931], [5.902, 4.739, 22.316], [7.649, 3.59, 22.746], [4.151, 7.406, 21.217], [0.708, 3.222, 17.404], [7.651, 8.838, 22.742], [4.256, 8.422, 17.322], [4.176, 1.883, 19.066], [0.654, 3.587, 22.746], [7.65, 4.62, 18.89], [5.903, 9.989, 22.319], [9.404, 8.517, 20.928], [0.65, 6.028, 22.696], [9.393, 0.451, 18.683], [4.174, 7.136, 19.013], [9.406, 5.989, 20.735], [2.464, 0.571, 18.612], [2.396, 5.994, 20.737], [4.153, 3.589, 22.745], [2.319, 7.299, 17.191], [0.518, 8.352, 17.229], [0.652, 7.4, 21.221], [3.731, 8.419, 15.232], [5.892, 5.746, 18.586], [9.159, 9.721, 16.855], [0.653, 8.837, 22.747], [7.652, 6.031, 22.687], [5.995, 4.396, 17.016], [2.402, 4.738, 22.319], [7.651, 2.152, 21.221], [0.677, 4.63, 18.864], [2.429, 2.016, 17.226], [0.653, 2.152, 21.22], [5.902, 3.272, 20.925], [0.666, 9.872, 18.564], [7.92, 2.637, 15.156], [0.612, 1.889, 19.059], [5.905, 0.746, 20.738], [9.402, 4.737, 22.319], [0.65, 0.777, 22.691], [9.39, 4.322, 17.066], [0.443, 2.558, 15.304], [0.985, 9.005, 15.325], [4.236, 3.251, 15.245], [9.375, 0.955, 15.217], [8.02, 4.317, 13.903], [4.493, 5.21, 12.756], [3.806, 1.996, 13.704], [0.578, 7.146, 19.043], [5.903, 1.888, 17.176], [3.15, 5.489, 14.454]]}, "run_times": ["melt and quench of 2 cells with the learned potential PET-MAD, 64 runs (154 atoms): 1,754 to 5,091 s each on 4 vCPUs (AMD EPYC, Intel Xeon).", "r²SCAN relaxation, 128 runs (154 atoms): 95 to 1,143 s each on 16 vCPUs (AMD EPYC, Intel Xeon).", "HSE06 single point, 4 runs (154 atoms): 344 to 1,081 s each on 16 vCPUs (AMD EPYC, Intel Xeon)."]}